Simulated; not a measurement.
{"material": "amorphous Sn₄₂Ga₂₉In₁₅Zn₁₄ oxide", "nominal_atomic_percent": {"Ga": 10.98, "In": 5.68, "O": 62.12, "Sn": 15.91, "Zn": 5.3}, "how_its_cells_were_made": "The learned potential PET-MAD-S 1.6 cooled 6 melts of about 100 atoms (starting temperature 3300 to 3700 K) at 73 to 81 K/ps, with its pressure corrected to DFT's, to 45% of their starting temperature, and then to 300 K in a few ps. VASP, in r²SCAN+rVV10 without spin, then relaxed each glass's atoms and volume at 0 K. Springs kept the hot anions from pairing. So fast a quench leaves more disorder than a real glass has, and the composition may really crystallise or unmix.", "cell": "Number 5 of 6. One cell's values scatter about the glass's.", "atoms_in_the_cell": {"Ga": 10, "In": 6, "O": 61, "Sn": 16, "Zn": 5}, "structure": {"method": "A learned potential's quench, last relaxed in r²SCAN+rVV10 by our DFT code.", "cubic_cell_side_angstrom": 10.7, "positions_angstrom": {"Ga": [[0.44, 5.25, 5.05], [7.02, 0.4, 5.54], [4.52, 8.64, 9.87], [9.27, 2.59, 2.65], [3.36, 4.53, 3.97], [6.82, 8.49, 7.86], [9.49, 3.82, 10.25], [0.51, 4.74, 2.24], [10.55, 7.54, 0.82], [3.05, 0.65, 8.44]], "In": [[2.0, 9.53, 1.25], [1.08, 3.93, 7.76], [9.23, 9.68, 3.01], [4.1, 2.18, 6.02], [7.17, 1.65, 8.49], [10.21, 7.05, 8.45]], "O": [[10.12, 6.37, 6.22], [3.82, 1.14, 2.48], [9.78, 3.76, 1.37], [3.89, 7.01, 9.4], [7.39, 5.67, 5.17], [4.57, 3.89, 2.61], [4.99, 9.01, 4.56], [8.34, 8.01, 4.12], [6.47, 1.63, 1.86], [8.88, 6.89, 1.68], [1.31, 6.01, 8.64], [7.68, 9.58, 1.39], [4.24, 6.08, 4.66], [8.73, 0.23, 9.26], [6.71, 6.17, 0.01], [4.07, 9.76, 8.49], [0.12, 8.99, 4.61], [8.67, 10.62, 4.86], [1.39, 0.81, 1.36], [6.18, 6.95, 2.49], [8.37, 7.77, 7.4], [5.5, 7.47, 6.98], [8.13, 2.59, 4.1], [4.14, 9.71, 0.62], [5.55, 3.96, 10.33], [6.94, 4.63, 7.51], [1.7, 5.31, 3.57], [0.68, 5.85, 0.8], [9.88, 5.15, 3.64], [6.31, 10.03, 6.89], [9.4, 7.99, 10.1], [3.22, 0.22, 6.52], [7.11, 4.45, 2.45], [7.92, 1.68, 6.61], [9.16, 5.19, 9.07], [0.25, 2.99, 9.48], [2.62, 8.28, 6.32], [5.24, 2.15, 7.86], [9.27, 0.92, 1.89], [1.87, 5.0, 6.17], [10.14, 3.67, 6.3], [0.04, 8.98, 7.35], [2.73, 2.54, 7.78], [1.71, 3.29, 1.75], [3.8, 6.28, 1.45], [4.16, 5.03, 7.49], [8.05, 2.68, 10.14], [2.67, 4.2, 10.04], [5.59, 1.15, 4.67], [0.06, 9.01, 1.86], [5.31, 3.73, 5.18], [6.4, 8.59, 9.63], [2.78, 2.87, 4.55], [1.46, 0.5, 9.36], [1.53, 8.06, 10.58], [2.95, 8.7, 2.89], [0.01, 2.22, 3.83], [6.24, 0.6, 10.12], [0.27, 0.82, 6.6], [2.06, 0.13, 4.21], [3.63, 1.74, 10.14]], "Sn": [[1.89, 1.77, 3.11], [9.43, 8.24, 5.78], [5.65, 5.49, 6.2], [4.4, 7.48, 3.22], [5.52, 5.16, 1.29], [4.41, 9.15, 6.52], [4.87, 0.91, 0.83], [2.42, 6.22, 10.47], [9.62, 1.84, 5.53], [1.36, 9.91, 5.87], [8.0, 0.7, 0.41], [8.04, 6.12, 3.34], [1.69, 2.24, 10.66], [7.64, 7.86, 0.4], [4.22, 3.58, 8.9], [6.17, 2.86, 3.5]], "Zn": [[10.46, 10.69, 8.49], [7.12, 4.95, 9.33], [8.62, 4.92, 6.62], [2.71, 6.48, 7.24], [3.93, 10.36, 3.7]]}}, "density": {"method": "The volume that VASP's r²SCAN+rVV10 gave after the learned potential's quench.", "known_error": "It was 4% from the measured density (root mean square) in 45 oxide glasses and dense films.", "g_per_cm3": 6.22}, "thermal_conductivity": {"method": "Calculated by the harmonic theory of Allen and Feldman, in r²SCAN+rVV10 without spin, by our plane-wave PAW DFT code. That relaxed the cell's atoms again at its volume, to 0.003 eV/Å, and found its force constants by perturbation theory, at 500 eV and Γ. They were interpolated to 4×4×4 wavevectors, with the long-ranged forces of the Born charges. A mode's diffusivity sums its couplings to the others by the heat flux, and we gave that sum's delta function a Gaussian's standard deviation of 1.1 meV, which is four spacings of the lower half of the modes. The modes have Bose–Einstein statistics, and the structure is frozen at every temperature. Anharmonicity, the long free paths of sound waves, any electrons' heat and a film's interfaces are left out.", "known_error": "It usually reads low, and it failed its check on films. For about 55 bulk oxide glasses at room temperature, it gave a median 0.8 of the measured value, and 0.65 to 1.1 for eight in ten. About a quarter of those were measured as diffusivities, which we multiplied by our own heat capacities. For 19 oxide and nitride films the median was 0.8 too, but that range was 0.5 to 1.6, and it predicted the changes between one laboratory's films no better than assuming none. In–Zn and In–Ga–Zn oxides read 0.45 to 0.75, and no oxide of Hf or Zr could be checked. Other temperatures are nearly unchecked, and the cold values can be much lower still, as Si₃N₄'s was at 100 K.", "at_300_k_w_per_m_k": 0.805, "along_x_y_and_z_at_300_k_w_per_m_k": [0.84, 0.752, 0.824], "by_temperature_w_per_m_k": {"100 K": 0.446, "150 K": 0.59, "200 K": 0.688, "250 K": 0.757, "300 K": 0.805, "400 K": 0.865, "500 K": 0.898, "600 K": 0.918}}, "dielectric_response": {"method": "Perturbation theory in r²SCAN+rVV10 by our DFT code, on a shifted 2×2×2 mesh, with the ions' part from the harmonic modes at Γ. One soft mode can dominate that part in a cell.", "known_error": "These weren't themselves checked against measurements. In 356 oxide cells both constants were a median 2% above those of a method in VASP, whose static constant erred by about 25% against measured oxides. That one was 1.6 to 1.8 times too high for five of nine films with much La or Zr, and only 0.4 to 0.6 of the four highest measured constants, those of Nb₂O₅, SrTa₂O₆, LaLuO₃ and a bismuth borate.", "electronic_dielectric_constant": 4.1, "static_dielectric_constant": 14.1, "mean_born_charges_e": {"Ga": 2.98, "In": 3.37, "O": -2.06, "Sn": 4.04, "Zn": 2.18}}, "run_times": ["r²SCAN+rVV10 relaxation, perturbation theory with a field and Allen–Feldman sums in our DFT code (98 atoms): 569 s on 16 vCPUs (AMD EPYC)."]}